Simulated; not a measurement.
{"formula": "Hg5Tl2Te", "space_group": "Cm", "property": "plasma frequency and Fermi velocity", "method": {"name": "r²SCAN", "program": "The DFT code and BoltzTraP2 26.3.1", "known_error": "In our tests on 28 metals, its plasma frequencies missed the measured ones by 13% in the median and were mostly too high, most of all in the magnets Fe and FeSn, at 1.7 and 2.6 times the measured."}, "notes": ["BoltzTraP2 interpolated the bands from 4839 irreducible k-points. The sums over the Fermi surface are at 300 K, without spin–orbit coupling. The plasma frequency is Drude's, unscreened. All electrons are taken to have one mean free path λ, which isn't calculated. Correlations that make electrons heavier are left out."], "caution": "Some of these results are doubtful; see the notes after them.", "structure": {"cell": {"a": 13.015, "b": 5.334, "c": 7.063, "beta": 91.42}, "sites": [["Hg", "2a", 0, 0, 0], ["Hg", "2a", 0.0923, 0, 0.6111], ["Hg", "2a", 0.2222, 0, 0.2562], ["Hg", "2a", 0.4822, 0, 0.5008], ["Hg", "2a", 0.6079, 0, 0.1431], ["Tl", "2a", 0.3562, 0, 0.8772], ["Tl", "2a", 0.8491, 0, 0.3874], ["Te", "2a", 0.7256, 0, 0.76]], "relaxed_in": "r²SCAN", "starting_structure": "a calculated one from the Alexandria database"}, "values": {"plasma_frequency_eV": 1.22, "rms_fermi_velocity_1e5_m_per_s": 4.8, "resistivity_times_mean_free_path_1e-16_ohm_m2": 173, "lowest_plasma_frequency_eV": 0.95, "highest_plasma_frequency_eV": 1.53, "resistivity_times_mean_free_path_along_best_axis_1e-16_ohm_m2": 117, "resistivity_times_mean_free_path_along_worst_axis_1e-16_ohm_m2": 260}, "ground_state": {"method": "r²SCAN", "program": "dft", "energy_above_hull_meV_per_atom": 39, "magnetic_order": "none"}, "notes_on_the_results": {"notes": ["The plasma frequency is 1.53 eV along b, 1.10 at 7° from c and 0.95 at 7° from the normal to the bc plane, with a root mean square of 1.22. On their own k-mesh, these sums have 0.075 states per eV and atom at the Fermi level.", "The resistivity times λ is 117 × 10⁻¹⁶ Ω m² along b, 200 at 9° from c and 260 at 9° from the normal to the bc plane, with a harmonic mean of 173.", "In this method it has few carriers, whose number rests on a slight overlap of the bands, so these figures are only rough."]}, "run_times": {"this_property": ["r²SCAN single point with band energies, 10 runs (8 atoms, 216 k-points): from 33 s (bands at 320 k-points) to 3.4 min (bands at 2,420 k-points) on 16 vCPUs (Intel Xeon), summing to 12 min.", "BoltzTraP2, band interpolation and Boltzmann transport, 4 runs (8 atoms): from 3 s (3 bands, 94 irreducible k-points) to 16 s (4 bands, 1,721 irreducible k-points) on 4 vCPUs (Intel Xeon), summing to 27 s.", "BoltzTraP2, band interpolation and Boltzmann transport (8 atoms, 4 bands, 4,839 irreducible k-points): 51 s on 32 vCPUs (Intel Xeon).", "Together these used 3.8 vCPU-hours."]}}